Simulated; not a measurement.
{"formula": "Y3Mg3CuAg2", "space_group": "P-62m", "property": "electric field gradients and quadrupole couplings", "method": {"name": "r²SCAN", "program": "dft", "known_error": "In our tests on 74 crystals, 83 quadrupole couplings of various elements lay typically 10% from the measured ones, and within 25% four times in five, though small ones can be far off."}, "caution": "Some of these results are doubtful; see the notes after them.", "structure": {"cell": {"a": 7.58, "c": 4.12}, "sites": [["Y", "3f", 0.407, 0, 0], ["Mg", "3g", 0.7628, 0, 0.5], ["Cu", "1a", 0, 0, 0], ["Ag", "2d", "1/3", "2/3", 0.5]], "relaxed_in": "r²SCAN", "starting_structure": "a calculated one from the Open Quantum Materials Database"}, "values": {"sites": null}, "ground_state": {"method": "r²SCAN", "program": "dft", "energy_above_hull_meV_per_atom": 0, "magnetic_order": "none"}, "notes_on_the_results": {"notes": ["The gradients are for atoms at rest. Vzz is the tensor's principal value of largest size, in 10²¹ V/m², and η its asymmetry. C_Q is the size of eQVzz/h, for ⁶³Cu, which has spin 3/2 and Q = −220 mb (Stone, IAEA, INDC(NDS)-0833, 2021). None is given as a value, since a gradient at Cu didn't settle.", "The gradient at Cu didn't settle, since its Vzz of about −0.03 changes by 0.21 on a coarser mesh of k-points.", "Vzz at other sites: Y +2.37, Mg −0.16, Ag +4.59.", "At another element's site that isn't called unsure, a coarser mesh of k-points may change the gradient by up to a quarter, or by 0.04 × 10²¹ V/m² where it is small."]}, "run_times": {"this_property": ["r²SCAN single point with electric field gradients (9 atoms, 2,420 k-points): 22 s on 16 vCPUs (AMD EPYC).", "r²SCAN single point with electric field gradients (9 atoms, 1,296 k-points): 52 s on 4 vCPUs (AMD EPYC).", "Together these used 9.3 vCPU-minutes."]}}